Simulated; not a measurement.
{"formula": "Y2Pd3PtAl4", "space_group": "P-4m2", "property": "orbital make-up of the electronic states", "method": {"name": "r²SCAN, with Löwdin's projections of the states", "program": "our DFT code", "known_error": "In our tests on 61 crystals, our DFT code and VASP agreed within 0.05 eV on a centre and 1 point on a share nine times in ten, but another choice of orbitals often changes a share by 10 to 60% of itself, and typically moves a centre by 0.1 eV, or by 0.3 for an early metal's d and 0.7 for a metal's p."}, "notes": ["Our DFT code projects the states on free atoms' orbitals, made orthogonal by Löwdin's method, and our own script averages over energy, so counts and shares are approximate.", "A shell's centre is the mean energy of the middle 80% of its filled states, over all its element's atoms, and its marks are the means around their 10% and 90% points. Its count includes its share of the bonds, so a formally empty shell has one too.", "Energies are from the Fermi level, and states are counted down to −12 eV, or −17 for Y 4d and Al 3p. A shell may have gaps between its marks, so its centre is a mean and needn't be a level. Weight in a distant band can pull a mark far out, and the centre too.", "Densities of states are of both spins, and are converged to about 5%, except beside narrow peaks and in dips. Those at the Fermi level are averaged over about 0.1 eV, so beside a steep edge they take in its tail.", "The rest of the states lies in shells that aren't named, such as most elements' outer s, or in no orbital, as between the atoms. Most metals' empty p shells aren't projected on, so their neighbours' counts and shares take in part of that weight.", "The d shell of Y is wide enough to take in part of the neighbours' states, so its weight in the filled states and at the Fermi level can be too high.", "These states are calculated without spin–orbit coupling, which would split Pt 5d."], "values": {"filled_shells": {"Y 4d": {"electrons_per_atom": 1.9, "centre_eV": -2.34, "lower_mark_eV": -6.0, "upper_mark_eV": -0.2}, "Pd 4d": {"electrons_per_atom": 9.3, "centre_eV": -3.85, "lower_mark_eV": -5.2, "upper_mark_eV": -2.6}, "Pt 5d": {"electrons_per_atom": 9.0, "centre_eV": -3.95, "lower_mark_eV": -5.5, "upper_mark_eV": -2.4}, "Al 3p": {"electrons_per_atom": 2.2, "centre_eV": -3.04, "lower_mark_eV": -6.2, "upper_mark_eV": -0.4}}, "states_at_the_fermi_level_per_eV_per_atom": 0.66, "mean_states_per_eV_per_atom_in_ranges_from_the_fermi_level": {"−1.5 to 0 eV": 0.46, "−0.3 to 0 eV": 0.69, "0 to 0.3 eV": 0.59, "0 to 1.5 eV": 0.44}, "shares_at_the_fermi_level_percent": {"Al 3p": 37, "Y 4d": 32, "Pd 4d": 13, "Pt 5d": 6, "the rest": 12}, "states_at_the_fermi_level_per_eV_per_atom_of_its_element": {"Y 4d": 1.07, "Pd 4d": 0.28, "Pt 5d": 0.38, "Al 3p": 0.61}}, "structure": {"cell": {"a": 4.253, "c": 10.148}, "sites": [["Y", "2g", 0, 0.5, 0.2464], ["Pd", "1a", 0, 0, 0], ["Pd", "2g", 0, 0.5, 0.6323], ["Pt", "1b", 0.5, 0.5, 0], ["Al", "1c", 0.5, 0.5, 0.5], ["Al", "1d", 0, 0, 0.5], ["Al", "2g", 0, 0.5, 0.8725]], "relaxed_in": "r²SCAN", "starting_structure": "a calculated one from the Alexandria database"}, "ground_state": {"method": "r²SCAN", "program": "our DFT code", "energy_above_hull_meV_per_atom": 60, "magnetic_order": "none"}, "notes_on_the_results": {"notes": ["Within 1.5 eV of the Fermi level the density of states, per eV and atom and averaged over about 0.1 eV, is highest (0.71) at −0.15 eV. It stays above half of that from −0.93 to +0.88 eV. Within 1.5 eV of the Fermi level it is lowest (0.29) at the lower end of that range."]}, "run_times": {"this_property": ["Our DFT code, r²SCAN single point with density of states (10 atoms, 256 k-points, 1,792-point k-mesh for the density of states): 25 s on 16 vCPUs (AMD EPYC)."]}}